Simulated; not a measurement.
{"formula": "La2Mg6Ag", "space_group": "C2/m", "property": "orbital make-up of the electronic states", "method": {"name": "r²SCAN, with Löwdin's projections of the states", "program": "our DFT code", "known_error": "In our tests on 61 crystals, our DFT code and VASP agreed within 0.05 eV on a centre and 1 point on a share nine times in ten, but another choice of orbitals often changes a share by 10 to 60% of itself, and typically moves a centre by 0.1 eV, or by 0.3 for an early metal's d and 0.7 for a metal's p."}, "notes": ["Our DFT code projects the states on free atoms' orbitals, made orthogonal by Löwdin's method, and our own script averages over energy, so counts and shares are approximate.", "A shell's centre is the mean energy of the middle 80% of its filled states, over all its element's atoms, and its marks are the means around their 10% and 90% points. Its count includes its share of the bonds, so a formally empty shell has one too.", "Energies are from the Fermi level, and states are counted down to −12 eV, or −17 for La 5d. A shell may have gaps between its marks, so its centre is a mean and needn't be a level. Weight in a distant band can pull a mark far out, and the centre too.", "Densities of states are of both spins, and are converged to about 5%, except beside narrow peaks and in dips. Those at the Fermi level are averaged over about 0.1 eV, so beside a steep edge they take in its tail.", "The d shell of La is wide enough to take in part of the neighbours' states, so its weight in the filled states and at the Fermi level can be too high.", "The f shell of La is empty in the free atom, so its count is mixed in from other states, and its weight in the filled states and at the Fermi level depends much on the projection."], "caution": "Some of these results are doubtful; see the notes after them.", "values": {"filled_shells": {"La 5d": {"electrons_per_atom": 3.1, "centre_eV": -1.19, "lower_mark_eV": -3.2, "upper_mark_eV": -0.2}, "La 4f": {"electrons_per_atom": 0.1, "centre_eV": -0.81, "lower_mark_eV": -2.4, "upper_mark_eV": -0.1}, "Ag 4d": {"electrons_per_atom": 9.9, "centre_eV": -5.34, "lower_mark_eV": -5.5, "upper_mark_eV": -5.1}}, "states_at_the_fermi_level_per_eV_per_atom": 0.49, "mean_states_per_eV_per_atom_in_ranges_from_the_fermi_level": {"−1.5 to 0 eV": 0.61, "−0.3 to 0 eV": 0.59, "0 to 0.3 eV": 0.44, "0 to 1.5 eV": 0.64}, "shares_at_the_fermi_level_percent": {"La 5d": 54, "La 4f": 4, "Ag 4d": 1, "the rest": 42}, "states_at_the_fermi_level_per_eV_per_atom_of_its_element": {"La 5d": 1.18, "La 4f": 0.078, "Ag 4d": 0.038}}, "structure": {"cell": {"a": 11.347, "b": 7.264, "c": 5.749, "beta": 99.22}, "sites": [["La", "4i", 0.3147, 0, 0.2062], ["Mg", "4i", 0.1433, 0, 0.6605], ["Mg", "8j", 0.0825, 0.2902, 0.2723], ["Ag", "2a", 0, 0, 0]], "relaxed_in": "r²SCAN", "starting_structure": "a calculated one from the Alexandria database"}, "ground_state": {"method": "r²SCAN", "program": "our DFT code", "energy_above_hull_meV_per_atom": 55, "magnetic_order": "none"}, "notes_on_the_results": {"notes": ["Within 1.5 eV of the Fermi level the density of states, per eV and atom and averaged over about 0.1 eV, is highest (1.25) at the upper end of that range. Within 1.5 eV of the Fermi level it is lowest (0.40) at the lower end of that range.", "The rest of the states lies in shells that aren't named, such as most elements' outer s, or in no orbital, as between the atoms. At the Fermi level it is so large that the named shells are a poor description. Most metals' empty p shells aren't projected on, so their neighbours' counts and shares take in part of that weight."]}, "run_times": {"this_property": ["Our DFT code, r²SCAN single point with density of states (9 atoms, 6×6×6 k-mesh, 1,452-point k-mesh for the density of states): 32 s on 16 vCPUs (AMD EPYC)."]}}